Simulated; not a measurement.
{"formula": "Cs3Ca2H7", "space_group": "I4/mmm", "property": "relaxed structure and formation energy", "method": {"name": "r²SCAN", "program": "dft", "known_error": "On compounds other than oxides and halides in our tests, it missed measured formation enthalpies by 0.06 eV per atom and volumes by 1.6% on average. Its competing phases and elements may have used any of our builds. Put on one zero, their energies agreed within 0.13 meV per atom in nine of ten, but about one magnetic run in fifty ended in another state."}, "notes": ["A learned potential took the relaxation's first steps, and DFT finished it. No distortion of lower symmetry was looked for, except any that an order of spins or orbitals brings, so the crystal may be unstable against one.", "The hull is built from a list of measured and predicted phases of these elements, in the same method. Most of those were relaxed by a learned potential and then loosely by DFT, which in a few left the potential's cell as it was.", "The formation energy leaves out zero-point energy, which matters with so much hydrogen.", "A label such as Cs1 counts that element's sites, in the structure's order.", "The formation energy is relative to bcc Cs, fcc Ca and H₂ molecules.", "Our list of phases has no other structure of this formula, so none was compared.", "The gap in r²SCAN is typically 20 to 30% too narrow, by our tests."], "structure": {"cell": {"a": 4.596, "c": 24.734}, "sites": [["Cs", "2a", 0, 0, 0], ["Cs", "4e", 0, 0, 0.186], ["Ca", "4e", 0, 0, 0.4066], ["H", "2b", 0, 0, 0.5], ["H", "4e", 0, 0, 0.314], ["H", "8g", 0, 0.5, 0.0937]], "relaxed_in": "r²SCAN", "before_relaxation": {"source": "a calculated one, made by putting other elements into a structure from the Materials Project or the Crystallography Open Database and relaxing it with the learned potential PET-OMat", "space_group": "I4/mmm", "cell": {"a": 4.624, "c": 24.854}, "sites": [["Cs", "2a", 0, 0, 0], ["Cs", "4e", 0, 0, 0.1853], ["Ca", "4e", 0, 0, 0.4064], ["H", "2b", 0, 0, 0.5], ["H", "4e", 0, 0, 0.3139], ["H", "8g", 0, 0.5, 0.094]]}}, "values": {"formation_energy_eV_per_atom": -0.474, "energy_above_hull_meV_per_atom": 2, "cohesive_energy_eV_per_atom": 2.35, "band_gap_eV": 3.47, "gap_is_direct": true, "least_direct_gap_eV": 3.47, "density_g_per_cm3": 3.09, "volume_Å3_per_atom": 21.77, "magnetic_order": "none", "dimensions_of_bonding": 3, "is_polar": false, "nearest_neighbours_Å": {"Ca–H": 2.29, "Cs–H": 3.17}, "neighbours": {"Cs1": "12 H (4 at 3.25 and 8 at 3.26 Å) [CsH₁₂ cuboctahedron]", "Cs2": "9 H (1 at 3.17, 4 at 3.24 and 4 at 3.25 Å)", "Ca": "6 H (1 at 2.29, 4 at 2.30 and 1 at 2.31 Å) [CaH₆ octahedron]", "H1": "2 Ca at 2.31 Å (180° apart) and 4 Cs at 3.25 Å", "H2": "1 Ca at 2.29 Å and 5 Cs (1 at 3.17 and 4 at 3.25 Å)", "H3": "2 Ca at 2.30 Å (180° apart) and 4 Cs (2 at 3.24 and 2 at 3.26 Å)"}, "shortest_distances_of_other_pairs_Å": {"Cs–Ca": 3.98}, "lowest_mixture_of_other_formulas": [{"formula": "Cs2CaH4", "space_group": "I4/mmm", "share_of_atoms": 0.875, "formation_energy_eV_per_atom": -0.448, "structure_is_from": "the Materials Project"}, {"formula": "CaH2", "space_group": "Pnma", "share_of_atoms": 0.125, "formation_energy_eV_per_atom": -0.673, "structure_is_from": "the Materials Project"}], "energy_above_that_mixture_meV_per_atom": 2}, "notes_on_the_results": {"notes": ["Through its 6 H, Ca shares corners with 5 Ca (Ca–H–Ca 180°). That count leaves out Cs.", "The relaxed crystal is itself among the listed phases, one from Alexandria.", "No moments survive from a start with parallel spins.", "The band gap is direct, at the zone-boundary point k = (0.5, 0, 0.5). Here k is in the reciprocal axes of the conventional cell."]}, "run_times": {"relaxation_and_ground_state": ["The learned potential PET-MAD, first guess at the structure, which DFT may not use (12 atoms): 12 s on 4 vCPUs (AMD EPYC).", "r²SCAN single point, 2 runs (12 atoms): 5 s (49 k-points, spin-polarised) and 11 s (144 k-points) on 4 vCPUs.", "r²SCAN relaxation (12 atoms, 49 k-points, 4 steps): 7 s on 4 vCPUs (AMD EPYC).", "r²SCAN single point with band energies, 3 runs (12 atoms, 49 k-points): from 6 s (bands at 50 k-points) to 7 s (bands at 18 k-points) on 4 vCPUs, summing to 19 s.", "Together these used 3.6 vCPU-minutes."]}}